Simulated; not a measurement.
{"formula": "WMo3", "space_group": "P4/mmm", "property": "surface energy and work function", "of": {"face": "(1 0 0)", "termination": "half a plane of Mo, with WMo at 1.58 Å beneath it as cut"}, "method": {"name": "r²SCAN on a slab", "program": "dft", "known_error": "In our r²SCAN tests, work functions were 0.2 eV too low on average and up to 0.7 (37 faces of 16 crystals), and five elements' mean surface energies within 21% of measurement; compounds' are untested."}, "notes": ["The surface stress is rough: in our test on one face of a metal, it went from 0.8 to 1.9 N/m with the mesh and the thickness.", "The cut leaves half of one plane on each side, and a face that ends in a whole plane can have very different values.", "The cut breaks 40.2 Mo–Mo (2.73 to 3.16 Å), 20.1 W–Mo (2.73 Å) and 5.0 W–W (3.16 Å) bonds per nm², for the two new faces together.", "The slab is bare and stoichiometric. A learned potential (PET-OMat) chose its cut and starting positions, from which r²SCAN relaxed it. A reconstruction may have been missed, and no other thickness was tried.", "The values leave out spin–orbit coupling."], "structure": {"cell": {"a": 3.155, "c": 6.31}, "sites": [["W", "1a", 0, 0, 0], ["Mo", "1b", 0, 0, 0.5], ["Mo", "2h", 0.5, 0.5, 0.2506]], "relaxed_in": "r²SCAN", "starting_structure": "a calculated one from the Alexandria database", "slab": {"atoms": 40, "thickness_A": 15.8, "surface_cell": {"a": 3.16, "b": 12.62, "gamma": 90.0}}}, "values": {"surface_energy_J_per_m2": 3.69, "work_function_eV": 3.76, "tensile_surface_stress_averaged_over_directions_N_per_m": 2.7, "outer_atoms_move_out_from_slab_middle_A": {"Mo": -0.23}}, "ground_state": {"method": "r²SCAN", "program": "dft", "energy_above_hull_meV_per_atom": 3, "magnetic_order": "none"}, "notes_on_the_results": {"notes": ["Another cut of this face gives 3.73 J/m², as the mean of its two sides."]}, "run_times": {"this_property": ["The learned potential PET-OMat, first guess at the structure, which DFT may not use (4 atoms): 10 s on 4 vCPUs (AMD EPYC).", "The learned potential PET-OMat, screening and relaxations of candidate slabs, 4 runs (at most 112 atoms): from 20 s (1 face) to 72 s (14 faces) on 16 vCPUs, summing to 2.5 min.", "r²SCAN relaxation in a fixed cell, 4 runs (cell with vacuum): from 12 s (16 atoms, 81 k-points, 6 steps) to 59 s (40 atoms, 36 k-points, 5 steps) on 16 vCPUs, summing to 1.9 min.", "r²SCAN relaxation in a fixed cell (8 atoms, 144 k-points, cell with vacuum, 4 steps): 36 s on 4 vCPUs (Intel Xeon).", "r²SCAN single point, 3 runs (cell with vacuum): from 25 s (20 atoms, 162 k-points) to 43 s (28 atoms, 117 k-points) on 16 vCPUs, summing to 1.8 min.", "r²SCAN single point, 7 runs: from 34 s (4 atoms, 3,564 k-points) to 90 s (8 atoms, 1,890 k-points) on 4 vCPUs (Intel Xeon), summing to 6.8 min.", "Together these used 2.2 vCPU-hours.", "These runs were for 5 cuts of its faces together."]}}